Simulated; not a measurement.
{"formula": "Mg2ZnSn", "space_group": "P4/mmm", "property": "plasma frequency and Fermi velocity", "method": {"name": "r²SCAN", "program": "The DFT code and BoltzTraP2 26.3.1", "known_error": "In our tests on 28 metals, its plasma frequencies missed the measured ones by 13% in the median and were mostly too high, most of all in the magnets Fe and FeSn, at 1.7 and 2.6 times the measured."}, "notes": ["BoltzTraP2 interpolated the bands from 231 irreducible k-points. The sums over the Fermi surface are at 300 K, without spin–orbit coupling. The plasma frequency is Drude's, unscreened. All electrons are taken to have one mean free path λ, which isn't calculated. Correlations that make electrons heavier are left out.", "The remaining notes are on the crystal's structure and ground state.", "r²SCAN puts grey tin, the reference for Sn, about 0.1 eV per atom too far below white tin, the metal (against the real difference in Mehl et al., arXiv:2010.07168). So a metal's formation energy can be about 0.1 eV too high for each Sn atom, as our fit to measured intermetallics also finds, with a wide scatter. That changes its energy above the hull only where elemental Sn is a competing phase."], "values": {"plasma_frequency_eV": 8.22, "rms_fermi_velocity_1e5_m_per_s": 12.8, "resistivity_times_mean_free_path_1e-16_ohm_m2": 9.72, "lowest_plasma_frequency_eV": 7.78, "highest_plasma_frequency_eV": 8.44, "resistivity_times_mean_free_path_along_best_axis_1e-16_ohm_m2": 9.48, "resistivity_times_mean_free_path_along_worst_axis_1e-16_ohm_m2": 10.2}, "structure": {"cell": {"a": 4.367, "c": 4.239}, "sites": [["Mg", "2e", 0, 0.5, 0.5], ["Zn", "1a", 0, 0, 0], ["Sn", "1c", 0.5, 0.5, 0]], "relaxed_in": "r²SCAN", "starting_structure": "a calculated one from the Alexandria database"}, "ground_state": {"method": "r²SCAN", "program": "dft", "energy_above_hull_meV_per_atom": 132, "magnetic_order": "none"}, "notes_on_the_results": {"notes": ["The plasma frequency is 8.44 eV in the ab plane and 7.78 along c, with a root mean square of 8.22. On their own k-mesh, these sums have 0.32 states per eV and atom at the Fermi level.", "The resistivity times λ is 9.48 × 10⁻¹⁶ Ω m² in the ab plane and 10.2 along c, with a harmonic mean of 9.72."]}, "run_times": {"this_property": ["r²SCAN single point with band energies, 3 runs (4 atoms, 588 k-points): from 7 s (bands at 100 k-points) to 11 s (bands at 320 k-points) on 4 vCPUs (Intel Xeon), summing to 27 s.", "BoltzTraP2, band interpolation and Boltzmann transport, 2 runs (4 atoms, 6 bands): 9 s (231 irreducible k-points) and 11 s (100 irreducible k-points) on 4 vCPUs (Intel Xeon).", "Together these used 3.1 vCPU-minutes."]}}